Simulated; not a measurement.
{"formula": "BaMg5Bi4", "space_group": "P-3m1", "property": "relaxed structure and formation energy", "method": {"name": "r²SCAN+rVV10", "program": "dft", "known_error": "On compounds with a large volume per atom in our tests, it missed measured formation enthalpies by 0.06 eV per atom and volumes by 1.7% on average. Its competing phases and elements may have used one too. Put on one zero, their energies agreed within 0.13 meV per atom in nine of ten, but about one magnetic run in fifty ended in another state."}, "notes": ["A learned potential took the relaxation's first steps, and DFT finished it. No distortion of lower symmetry was looked for, except any that an order of spins or orbitals brings, so the crystal may be unstable against one.", "The values with spin–orbit coupling rest on a further run, with no atom moved. All the others leave it out. In our tests on four compounds of Pb, formation energies lay 0.12 eV per atom below measured enthalpies on average without the coupling, and 0.03 below with it.", "The hull is built from a list of measured and predicted phases of these elements, in the same method. Most of those were relaxed by a learned potential and then loosely by DFT, which in a few left the potential's cell as it was.", "Without spin–orbit coupling, which lowers free atoms of Tl, Pb, Bi and Po, the cohesive energy is too high.", "A label such as Mg1 counts that element's sites, in the structure's order.", "The formation energy is relative to bcc Ba, hcp Mg and rhombohedral Bi.", "Our list of phases has no other structure of this formula, so none was compared.", "Without spin–orbit coupling, the gap in r²SCAN+rVV10 of a compound of Pb, Bi or Po can be far wider than the real one, as it is in PbTe and Bi₂Te₃.", "With spin–orbit coupling a gap in r²SCAN+rVV10 is usually too narrow, so it needn't be nearer the real one than the gap without."], "caution": "Some of these results are doubtful; see the notes after them.", "values": {"formation_energy_eV_per_atom": -0.544, "energy_above_hull_meV_per_atom": 7, "cohesive_energy_eV_per_atom": 2.69, "band_gap_eV": 0.55, "gap_is_direct": false, "least_direct_gap_eV": 0.68, "density_g_per_cm3": 5.93, "volume_Å3_per_atom": 30.65, "magnetic_order": "none", "formation_energy_with_spin_orbit_eV_per_atom": -0.519, "band_gap_with_spin_orbit_eV": 0.0, "dimensions_of_bonding": 3, "is_polar": false, "nearest_neighbours_Å": {"Mg–Bi": 2.92, "Ba–Bi": 3.53}, "neighbours": {"Ba": "6 Bi at 3.53 Å [octahedron, angles 85 to 95°]", "Mg1": "6 Bi at 3.19 Å [octahedron, angles 84 to 96°]", "Mg2": "4 Bi (3 at 2.92 and 1 at 2.99 Å) and 3 Mg at 3.37 Å", "Mg3": "4 Bi (3 at 2.93 and 1 at 2.94 Å) and 3 Mg at 3.37 Å", "Bi1": "7 Mg (3 at 2.93, 1 at 2.99 and 3 at 3.19 Å)", "Bi2": "4 Mg (3 at 2.92 and 1 at 2.94 Å) and 3 Ba at 3.53 Å"}, "lowest_mixture_of_other_formulas": [{"formula": "Mg3Bi2", "space_group": "P-3m1", "share_of_atoms": 0.5, "formation_energy_eV_per_atom": -0.31, "structure_is_from": "the Materials Project"}, {"formula": "BaMg2Bi2", "space_group": "P-3m1", "share_of_atoms": 0.5, "formation_energy_eV_per_atom": -0.792, "structure_is_from": "the Materials Project"}], "energy_above_that_mixture_meV_per_atom": 7}, "structure": {"cell": {"a": 4.756, "c": 15.643}, "sites": [["Ba", "1a", 0, 0, 0], ["Mg", "1b", 0, 0, 0.5], ["Mg", "2d", "1/3", "2/3", 0.2048], ["Mg", "2d", "1/3", "2/3", 0.67], ["Bi", "2d", "1/3", "2/3", 0.3962], ["Bi", "2d", "1/3", "2/3", 0.8581]], "relaxed_in": "r²SCAN+rVV10", "before_relaxation": {"source": "a calculated one, made by putting other elements into a structure from the Materials Project or the Crystallography Open Database and relaxing it with the learned potential PET-OMat", "space_group": "P-3m1", "cell": {"a": 4.826, "c": 15.789}, "sites": [["Ba", "1a", 0, 0, 0], ["Mg", "1b", 0, 0, 0.5], ["Mg", "2d", "1/3", "2/3", 0.2068], ["Mg", "2d", "1/3", "2/3", 0.6689], ["Bi", "2d", "1/3", "2/3", 0.3997], ["Bi", "2d", "1/3", "2/3", 0.858]]}}, "notes_on_the_results": {"notes": ["With a gap as narrow as this crystal's, r²SCAN+rVV10 can put the wrong valley lowest, as it does in Ge.", "No moments survive from a start with parallel spins.", "The band gap is indirect, from Γ to M. The least direct gap lies at Γ.", "With spin–orbit coupling any gap is at most 0.03 eV."]}, "run_times": {"relaxation_and_ground_state": ["r²SCAN+rVV10 single point, 3 runs (10 atoms): from 10 s (54 k-points) to 13 s (144 k-points) on 4 vCPUs (AMD EPYC), summing to 36 s.", "r²SCAN+rVV10 relaxation (10 atoms, 72 k-points, 5 steps): 10 s on 16 vCPUs (AMD EPYC).", "r²SCAN+rVV10 single point with band energies (10 atoms, 98 k-points, bands at 76 k-points): 11 s on 16 vCPUs (AMD EPYC).", "r²SCAN+rVV10 single point with band energies, 3 runs (10 atoms, 98 k-points): from 11 s (bands at 5 k-points) to 14 s (bands at 21 k-points) on 4 vCPUs (AMD EPYC), summing to 39 s.", "r²SCAN+rVV10+SOC single point with band energies (10 atoms, 54 k-points, bands at 7 k-points): 10 s on 16 vCPUs (AMD EPYC).", "Together these used 13 vCPU-minutes."]}}